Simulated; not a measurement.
{"formula": "TiMnNiGa", "space_group": "F-43m", "property": "plasma frequency and Fermi velocity", "method": {"name": "r²SCAN", "program": "The DFT code and BoltzTraP2 26.3.1", "known_error": "In our tests on 28 metals, its plasma frequencies missed the measured ones by 13% in the median and were mostly too high, most of all in the magnets Fe and FeSn, at 1.7 and 2.6 times the measured."}, "notes": ["BoltzTraP2 interpolated the bands from 189 irreducible k-points. The sums over the Fermi surface are at 300 K, without spin–orbit coupling, averaged over magnetic domains. The plasma frequency is Drude's, unscreened. All electrons are taken to have one mean free path λ, which isn't calculated. Correlations that make electrons heavier are left out.", "These are the figures of the magnetic order that is given, and can change much with that order.", "The remaining notes are on the crystal's structure and ground state.", "r²SCAN can give a metal moments that are too large, or that the real one lacks, and can choose the wrong order."], "caution": "The crystal's structure or ground state is in some doubt; see the notes after the results.", "structure": {"cell": {"a": 5.968}, "sites": [["Ti", "4a", 0, 0, 0], ["Mn", "4c", 0.25, 0.25, 0.25], ["Ni", "4d", 0.75, 0.75, 0.75], ["Ga", "4b", 0.5, 0.5, 0.5]], "relaxed_in": "r²SCAN", "starting_structure": "a calculated one from the Open Quantum Materials Database"}, "values": {"plasma_frequency_eV": 1.96, "rms_fermi_velocity_1e5_m_per_s": 1.39, "resistivity_times_mean_free_path_1e-16_ohm_m2": 19.7}, "ground_state": {"method": "r²SCAN", "program": "dft", "energy_above_hull_meV_per_atom": 131, "magnetic_order": "antiferromagnetic"}, "notes_on_the_results": {"notes": ["On their own k-mesh, these sums have 1.01 states per eV and atom at the Fermi level.", "The remaining notes are on the crystal's structure and ground state.", "In its magnetic order, a distortion strains the crystal by up to 1.7%, which is averaged out in the structure that is given."]}, "run_times": {"this_property": ["r²SCAN single point with band energies, 3 runs (8 atoms, 768 k-points, spin-polarised): from 14 s (bands at 84 k-points) to 35 s (bands at 320 k-points) on 16 vCPUs (AMD EPYC), summing to 71 s.", "BoltzTraP2, band interpolation and Boltzmann transport, 2 runs (8 atoms, 14 bands): 7 s (84 irreducible k-points) and 7 s (189 irreducible k-points) on 4 vCPUs (AMD EPYC).", "Together these used 20 vCPU-minutes."]}}